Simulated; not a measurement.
{"compound": "Mn(C17H23)2", "formula": "C34H46Mn", "g_per_mol": 509.7, "ligands_with_charges_guessed_from_their_bond_lengths": {"C17H23": "CC(C)(C)c1c[c-](C(C)(C)C)c2ccccc12, bound 1 by 4 C, 1 by 5 C"}, "crystal": "The start is a measured structure (at 100 K, Maekawa et al., 2012, doi:10.1039/c2dt31136d; COD 7030241). As it's used here, it's in P2_1/c and is made of molecules, with 4 C34H46Mn in a primitive cell.", "method": "Plane-wave PAW DFT in VASP 6.6.1, at 520 eV, without spin–orbit coupling. rev-vdW-DF2 relaxed the crystal, with its cell and in its starting symmetry unless a mode at Γ proved clearly unstable, and the free molecule. r²SCAN-D4, r²SCAN+rVV10 and, in all but the dearest crystals, PBE0-D4 are single points on those structures. The compound is taken to stay this crystal and to evaporate whole: melting, other crystal forms, the loss of a ligand and decomposition weren't calculated, so a value doesn't show that it can be sublimed. Each molecule is in a cube that keeps it over 9 Å from its images, with a dipole correction. The crystal's k-mesh is 2×1×1 for its energies, in a primitive cell of 9.7×17.8×17.8 Å, and repeats over at least 10.5 Å for its relaxation. PBE0's exact exchange is cut off at 7 Å in both phases. No larger or smaller molecule was tried in the vapour. Its vibrations weren't calculated, so it has no vapour pressure, and the crystal's stability is untested.", "known_errors": ["In a check against measurements, rev-vdW-DF2 met our marks for enthalpies and temperatures, but missed our mark for changes between like compounds. They're mostly halides, carbonyls, cyclopentadienyls and β-diketonates, with no amide or alkoxide. Some vibrations, single points and gases' shapes were redone after its first scores.", "On 69 measured crystals the enthalpy's mean error was 13% in rev-vdW-DF2, 13% in r²SCAN-D4, 19% in r²SCAN+rVV10 and 11% in PBE0-D4, with biases of +8%, +3%, +17% and +3%. Part of that is the measurements', as two of one compound differ by 13% on average, in the 39 that have several. In rev-vdW-DF2 the change between 92 like pairs was off by 14 kJ/mol (81% of its mean size), with the right sign in 40 of the 53 changes of 10 kJ/mol or more.", "On 29, the kelvins at which a measured pressure is reached were off by 8%, 12%, 8% and 12%, in that order of methods, and the pressures by a mean 1.0, 1.6, 1.0 and 1.7 powers of ten. For the 16 metal-organics, hypothetical packings included, log10 of the calculated pressure over the measured one averaged +1.2, +1.9, +0.1 and +2.4, and 9 M(acac)3's entropies of sublimation were 12 to 20% too high, which r²SCAN+rVV10's high enthalpies offset.", "Hypothetical packings were off by 24% in 25 enthalpies and 15% in 6 temperatures, in rev-vdW-DF2. The worst temperature, ZrBr4's, was off by -44%.", "A second DFT program, our DFT code, repeated 44 early crystals' static energies on the same structures. It differed by a mean 1.5% in r²SCAN+rVV10, but was always lower in rev-vdW-DF2: by 4 to 7% for compounds with carbon, and by up to 18% for halides.", "In small crystals, 680 eV (six tested) or finer grids (five) moved the static energies by 0.6% at most. Another 3 Å on the least vacuum and the mesh's least repeat (eleven) moved them by up to 0.3%, or 2% in SbI3. A larger cell for the vibrations moved six crystals' entropies by up to 1.6%, and their lowest optical modes by up to 7%, but in 39 whose first cell had forces of over 0.04 eV/Å it moved the entropy by up to 6%, and in 17 of those a low mode by 10 to 58%. ", "For a random 30 early molecules of over 35 atoms, a longer search of the gas's shapes, from another seed, gained at most 0.6 kJ/mol (0.3% of the static energy). "], "spin": {"net_unpaired_electrons": "5", "about": "The lowest that was found in r²SCAN, for the molecule in its starting shape. It's held in both phases, with the crystal's molecules parallel.", "others_in_kJ_per_mol_above_it": {"3": 92, "1": 132}}, "sublimation": [{"change": "Mn(C17H23)2, crystal → Mn(C17H23)2, gas", "static_energy_kJ_per_mol": {"rev-vdW-DF2": 160.6, "r²SCAN-D4": 141.1, "r²SCAN+rVV10": 165.4, "PBE0-D4": 134.5, "range": "30.9 kJ/mol, 21% of their mean size"}, "enthalpy_at_298_K_kJ_per_mol_guessed_as_2RT_less": {"rev-vdW-DF2": 155.6, "r²SCAN-D4": 136.2, "r²SCAN+rVV10": 160.4, "PBE0-D4": 129.5, "range": "30.9 kJ/mol, 21% of their mean size"}}], "parts_of_the_first_static_energy_kJ_per_mol": {"parting_the_rigid_molecules_in_rev-vdW-DF2": 165.7, "their_relaxing_in_the_gas_in_rev-vdW-DF2": -5.1, "the_D4_term_of_r²SCAN-D4": 105.9, "the_D4_term_of_PBE0-D4": 164.1}, "in_rev-vdW-DF2": {"mean_bonds_Å": {"measured": {"Mn–C": 2.401}, "relaxed_crystal": {"Mn–C": 2.385}, "gas": {"Mn–C": 2.39}}, "crystal": {"density_g_per_cm3": 1.213, "short_contacts_between_molecules_Å": {"C···H": 2.54, "H···H": 2.02, "C···C": 3.62}, "space_group": "P2_1/c", "hall_symbol": "-P 2ybc", "cell_Å_and_degrees": [17.806, 9.681, 17.824, 90.0, 114.752, 90.0], "fractional_sites": "Mn 0.2417 0.8472 0.0173; C 0.1617 0.4722 0.1299; C 0.1296 0.5839 0.1581; C 0.2300 0.4897 0.1122; C 0.0456 0.1445 0.9390; C 0.1121 0.2338 0.9494; C 0.1630 0.7153 0.1656; C 0.2681 0.6208 0.1229; C 0.0478 0.0061 0.9204; C 0.1814 0.1857 0.9406; C 0.4772 0.6670 0.1035; C 0.3645 0.5097 0.0144; C 0.4373 0.4663 0.1674; C 0.3123 0.9723 0.2866; C 0.3348 0.1044 0.1766; C 0.1920 0.0599 0.1602; C 0.0017 0.7241 0.7847; C 0.1233 0.5665 0.8482; C 0.0533 0.6526 0.9341; C 0.3866 0.0770 0.9846; C 0.3680 0.9057 0.8729; C 0.3028 0.1378 0.8359; C 0.4040 0.5791 0.1000; C 0.2795 0.9974 0.1928; C 0.0792 0.6915 0.8646; C 0.3251 0.0206 0.9002; C 0.2318 0.7378 0.1471; C 0.3500 0.8103 0.1363; C 0.2133 0.8306 0.8828; C 0.3419 0.6674 0.1162; C 0.1171 0.9530 0.9102; C 0.1854 0.0454 0.9198; C 0.2811 0.8598 0.1516; C 0.1360 0.8171 0.8890; C 0.2464 0.9668 0.9040; H 0.1329 0.3703 0.1225; H 0.0779 0.5672 0.1750; H 0.2542 0.4008 0.0917; H 0.9914 0.1859 0.9450; H 0.1087 0.3423 0.9645; H 0.1362 0.7992 0.1871; H 0.9957 0.9396 0.9130; H 0.2317 0.2569 0.9483; H 0.4565 0.7498 0.0566; H 0.5217 0.6021 0.0912; H 0.5104 0.7151 0.1647; H 0.3446 0.5879 0.9648; H 0.3098 0.4479 0.0069; H 0.4093 0.4404 0.0054; H 0.4848 0.4030 0.1589; H 0.3878 0.3968 0.1658; H 0.4653 0.5138 0.2294; H 0.2722 0.8986 0.2996; H 0.3138 0.0691 0.3197; H 0.3752 0.9285 0.3113; H 0.3999 0.0714 0.2010; H 0.3326 0.2026 0.2068; H 0.3128 0.1246 0.1098; H 0.1671 0.0794 0.0931; H 0.1941 0.1593 0.1913; H 0.1480 0.9931 0.1716; H 0.9665 0.8115 0.7934; H 0.9601 0.6337 0.7647; H 0.0189 0.7505 0.7337; H 0.1412 0.5861 0.7970; H 0.1796 0.5391 0.9035; H 0.0820 0.4760 0.8313; H 0.1079 0.6348 0.9926; H 0.0165 0.5569 0.9188; H 0.0156 0.7338 0.9447; H 0.3591 0.1600 0.0072; H 0.4418 0.1195 0.9796; H 0.4072 0.9945 0.0316; H 0.3857 0.8177 0.9163; H 0.4249 0.9466 0.8708; H 0.3278 0.8670 0.8108; H 0.2603 0.1002 0.7745; H 0.3594 0.1764 0.8321; H 0.2729 0.2251 0.8522; H 0.4032 0.8735 0.1431; H 0.2430 0.7479 0.8639"}, "gas": {"Mn(C17H23)2": {"search": "The learned potential OrbMol-v2 relaxed 32 shaken starts, with any groups turned, and no other isomer tried. DFT relaxed the shape that it has in the crystal's start, and the potential's lowest. They ended within 0.3 kJ/mol.", "ligand_atoms_at_bonding_distance": "Mn has 9 C", "dipole_D_in_r²SCAN": 1.61, "structure_Å": "Mn -0.050 -0.143 -0.003; C -2.185 2.640 2.772; C -0.920 3.264 2.697; C -2.321 1.278 2.556; C 2.772 2.082 -2.599; C 3.381 0.812 -2.708; C 0.219 2.536 2.390; C -1.177 0.493 2.280; C 1.423 2.204 -2.304; C 2.643 -0.349 -2.539; C -1.418 -3.408 2.051; C -3.192 -1.845 1.258; C -2.599 -1.966 3.705; C 3.036 0.641 3.408; C 3.323 -1.053 1.589; C 3.137 1.348 0.988; C -1.950 2.492 -3.350; C -3.244 1.281 -1.585; C -1.619 3.031 -0.908; C 1.382 -3.382 -1.353; C -0.970 -3.486 -2.177; C 0.867 -3.030 -3.796; C -2.038 -2.019 2.266; C 2.635 0.269 1.964; C -1.881 1.906 -1.924; C 0.378 -2.772 -2.353; C 0.125 1.141 2.175; C 0.408 -1.129 1.929; C -0.998 -0.571 -1.960; C -0.991 -0.928 2.105; C 0.632 1.044 -2.135; C 1.256 -0.266 -2.276; C 1.119 0.120 1.906; C -0.783 0.849 -1.888; C 0.229 -1.273 -2.145; H -3.067 3.241 3.006; H -0.839 4.337 2.881; H -3.309 0.820 2.628; H 3.374 2.980 -2.747; H 4.448 0.746 -2.933; H 1.183 3.043 2.341; H 0.980 3.198 -2.227; H 3.137 -1.317 -2.638; H -0.977 -3.506 1.047; H -2.193 -4.183 2.154; H -0.633 -3.617 2.794; H -2.823 -1.938 0.223; H -3.678 -0.863 1.352; H -3.960 -2.620 1.416; H -3.343 -2.767 3.853; H -3.083 -1.004 3.921; H -1.789 -2.107 4.437; H 2.584 1.595 3.718; H 4.131 0.736 3.490; H 2.703 -0.136 4.115; H 3.076 -1.860 2.297; H 4.416 -0.920 1.604; H 3.038 -1.378 0.574; H 2.903 1.075 -0.052; H 4.231 1.454 1.070; H 2.690 2.333 1.183; H -1.002 2.972 -3.634; H -2.751 3.247 -3.417; H -2.161 1.700 -4.086; H -3.541 0.517 -2.321; H -3.233 0.817 -0.584; H -4.020 2.062 -1.583; H -1.617 2.638 0.120; H -2.413 3.794 -0.974; H -0.657 3.534 -1.076; H 2.372 -2.908 -1.421; H 1.507 -4.460 -1.546; H 1.022 -3.261 -0.319; H -1.389 -3.322 -1.172; H -0.840 -4.571 -2.314; H -1.709 -3.140 -2.918; H 0.152 -2.616 -4.524; H 0.958 -4.114 -3.979; H 1.846 -2.567 -3.986; H 0.885 -2.105 1.847; H -1.976 -1.044 -1.905"}}}, "run_times": ["r²SCAN single point on a molecule, to choose its spin, in VASP, 3 runs (81 atoms): 104 to 354 s each on 32 vCPUs (AMD EPYC).", "rev-vdW-DF2 relaxation of a crystal and its cell in VASP, 3 runs (324 atoms): 3,725 to 11,346 s each on 32 vCPUs (AMD EPYC, Intel Xeon).", "single points on a crystal, up to r²SCAN+rVV10, in VASP (324 atoms): 2,676 s on 32 vCPUs (AMD EPYC).", "single points on a crystal, up to PBE0, in VASP (324 atoms): 11,273 s on 32 vCPUs (Intel Xeon).", "rev-vdW-DF2 single point on a molecule in its crystal's shape, in VASP (81 atoms): 5,115 s on 32 vCPUs (AMD EPYC).", "a search of a molecule's shapes, with the learned potential OrbMol-v2 (81 atoms): 399 s on 8 vCPUs (AMD EPYC).", "rev-vdW-DF2 relaxation of a molecule in VASP, 2 runs (81 atoms): 2,581 to 2,618 s each on 32 vCPUs (Intel Xeon).", "single points on a molecule, up to r²SCAN+rVV10, in VASP (81 atoms): 3,962 s on 32 vCPUs (AMD EPYC).", "single points on a molecule, up to PBE0, in VASP (81 atoms): 5,324 s on 32 vCPUs (AMD EPYC)."]}